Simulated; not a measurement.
{"formula": "Y2O3", "space_group": "Ia-3", "property": "the elastic constants, and the bulk, shear and Young's moduli, in a hybrid", "method": {"name": "small strains in a hybrid, starting from the crystal as relaxed in B3LYP", "program": "dft", "run_in": "B3LYP", "as_run": ["The DFT code strained the relaxed crystal in B3LYP. Its stresses are corrected for a coarse k-mesh by runs of r²SCAN."], "in_general": "The crystal is strained slightly along each independent direction, in the hybrid that relaxed it and its own magnetic order. Each cell's atoms are relaxed on a coarse k-mesh, and r²SCAN's change of stress on a fine one corrects for that, except in a magnetic or correlated insulator, or where a strain nearly closes r²SCAN's gap. The moduli are Hill's means at 0 K. The DFT code relaxes the crystal and each strained cell's atoms, and gives the stresses. Our own scripts combine them and fit the constants."}, "notes": ["The DFT code strained the relaxed crystal in B3LYP. Its stresses are corrected for a coarse k-mesh by runs of r²SCAN."], "structure": {"cell": {"a": 10.676}, "sites": [["Y", "8a", 0, 0, 0], ["Y", "24d", 0.2823, 0, 0.25], ["O", "48e", 0.0983, 0.1407, 0.63]], "relaxed_in": "B3LYP", "starting_structure": "a measured one from the Crystallography Open Database"}, "values": {"bulk_modulus_in_GPa": 143, "shear_modulus_in_GPa": 67, "Young's_modulus_in_GPa": 175}, "notes_on_the_results": {"notes": ["Elastic constants in GPa (atoms relaxed under strains of about 1%): C₁₁ = 219, C₁₂ = 104, C₄₄ = 75.0.", "A polycrystal, by Hill's mean: bulk modulus 143 GPa, shear modulus 67.4 GPa, Young's modulus 175 GPa, Poisson's ratio 0.30.", "Held at the hybrid's lattice and not its own, and with its atoms relaxed, r²SCAN gives a bulk modulus of 137 GPa and a shear modulus of 65.7 GPa."]}, "run_times": {"this_calculation": ["r²SCAN relaxation in a fixed cell for the elastic constants, 3 runs (40 atoms, 32 k-points): from 29 s (4 steps) to 1.8 min (5 steps) on 16 vCPUs, summing to 3.7 min.", "B3LYP relaxation in a fixed cell for the elastic constants, 2 runs (40 atoms, 2×2×2 k-mesh): 4.4 min (4 steps) and 7.6 min (3 steps) on 16 vCPUs.", "r²SCAN single point for the elastic constants, 2 runs (40 atoms, 2×2×2 k-mesh): 10 to 30 s each on 4 vCPUs.", "r²SCAN single point for the elastic constants, 2 runs (40 atoms, 32 k-points): 21 to 31 s each on 16 vCPUs (Intel Xeon).", "Together these used 4.5 vCPU-hours."]}}